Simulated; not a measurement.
{"formula": "SrMg2Zn9", "space_group": "R-3m", "property": "Bader charges", "method": {"name": "r²SCAN, with Bader's analysis of the density", "program": "our DFT code", "known_error": "In our tests on over 100 crystals, our DFT code's and VASP's mean charges of an element differed by 0.01 e in the median, and by about 0.3 e at most, in perchlorates, where our DFT code's match a calculation with all the electrons."}, "notes": ["Sites are numbered by element in the order of the structure's list, and are given only where an element's atoms differ by 0.05 e or more.", "A Bader charge is not an oxidation state: in a salt it's usually smaller, and in an alloy it also counts how the atoms share the space.", "Our own script averages the atoms' charges, and gives any maximum of the density on a bond between two like atoms of a non-metal or metalloid to those atoms.", "Electrons between the atoms, as in an electride, count as an atom's unless the density has a maximum there."], "structure": {"cell": {"a": 5.303, "c": 25.165}, "sites": [["Sr", "3a", 0, 0, 0], ["Mg", "6c", 0, 0, 0.143], ["Zn", "3b", 0, 0, 0.5], ["Zn", "6c", 0, 0, 0.3337], ["Zn", "18h", 0.1641, 0.8359, 0.2476]], "relaxed_in": "r²SCAN", "starting_structure": "a calculated one from the Alexandria database"}, "values": {"mean_charges_e": {"Sr": 1.28, "Mg": 1.54, "Zn": -0.48}, "charges_of_unlike_sites_e": {"Zn1": -0.56, "Zn2": -0.24, "Zn3": -0.55}, "mean_basin_volumes_Å3": {"Sr": 17.8, "Mg": 7.1, "Zn": 19.2}}, "ground_state": {"method": "r²SCAN", "program": "our DFT code", "energy_above_hull_meV_per_atom": 15, "magnetic_order": "none"}, "run_times": {"this_property": ["Our DFT code, r²SCAN single point with Bader charges (12 atoms, 500 k-points): 40 s on 4 vCPUs (AMD EPYC)."]}}